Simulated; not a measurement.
{"formula": "Nb6Zn7", "space_group": "R-3m", "property": "dilute substitutional solute", "of": {"solute": "P"}, "method": {"name": "r²SCAN supercell, relaxed in a fixed cell and corrected for its strain", "program": "dft", "known_error": "In pure non-magnetic metals, plain r²SCAN missed 22 measured heats of solution by 0.13 eV on average and up to 0.5, 32 changes of volume by 0.6 Å³ and up to 3.8, with transition metals' the worst, and 18 bindings with a vacancy by 0.07 eV and up to 0.2, and all three heats at saturation were 0.3 to 0.7 eV too high; no compound was checked."}, "notes": ["One atom of P took the place of one of Zn or Nb in a supercell of 52 atoms that repeats every 10.1 Å, and the atoms were relaxed in the fixed cell. Each of five unlike sites was calculated.", "An element's sites are numbered in the order in which the structure lists them."], "values": {"replaces": "Zn", "site": ["Zn", "18h", 0.1641, 0.8359, 0.7419], "heat_of_solution_from_its_element_eV": -1.36, "chemical_potential_of_the_replaced_atom_for_that_heat_from_its_element_eV": -0.38, "heat_of_solution_at_saturation_eV": 1.36, "change_of_volume_Å3_per_solute_atom": -2.3}, "structure": {"cell": {"a": 5.049, "c": 27.27}, "sites": [["Nb", "6c", 0, 0, 0.1648], ["Nb", "6c", 0, 0, 0.3508], ["Nb", "6c", 0, 0, 0.4554], ["Zn", "3a", 0, 0, 0], ["Zn", "18h", 0.1641, 0.8359, 0.7419]], "relaxed_in": "r²SCAN", "starting_structure": "a calculated one from the Materials Project"}, "ground_state": {"method": "r²SCAN", "program": "dft", "energy_above_hull_meV_per_atom": 0, "magnetic_order": "none"}, "notes_on_the_results": {"notes": ["Its heat of solution on Zn2 is −1.36 eV, counted from black P (space group Cmce; measured enthalpies usually start from red P or else from white P, which lies higher), so dissolving it gives off heat. That is for the growth of the host that favours the solute most, with a chemical potential, counted from the element at 0 K, of −0.38 eV for Zn, in equilibrium with elemental Nb. The heat would be −0.88 eV on Zn1, 0.37 eV on Nb3, 0.68 eV on Nb1 and 1.19 eV on Nb2, in the growth that favours each. So those differences needn't be site preferences. The P prefers the site of Zn2 to that of Nb3 by 1.81 eV where the host is grown poorest in Zn, and the site of Zn2 to that of Nb3 by 1.65 eV where it is poorest in Nb. At saturation the heat on Zn2 is 1.36 eV, with chemical potentials, counted from the elements at 0 K, of −2.65 eV for P and −0.30 eV for Zn, in equilibrium with solid NbZn₂ from the Materials Project and solid Nb₃P from the Materials Project. The higher the heat at saturation, the less dissolves.", "With the P on Zn2, relaxing moves the nearest atoms: 5 Zn by 0.04 Å outwards; 7 Nb by 0.04 Å inwards on average. The P ends 0.15 Å off the site, and as nearest neighbours has 5 Zn at 2.48 to 2.72 Å and 7 Nb at 2.72 to 3.02 Å. By the cell's stress and the host's bulk modulus, each atom of P would shrink the crystal by 2.3 Å³, or 15% of a mean atom's volume. This state has no moments, and no run started with one on the solute.", "On Zn1 the P would change the volume by −2.3 Å³, and has 6 Zn at 2.58 Å and 6 Nb at 2.90 Å. On Nb3 it would change the volume by −3.1 Å³, and has 5 Nb at 2.42 to 2.99 Å and 6 Zn at 2.51 to 3.19 Å. On Nb1 it would change the volume by −4.4 Å³, and has 6 Zn at 2.80 to 3.18 Å and 9 Nb at 2.83 to 3.23 Å. On Nb2 it would change the volume by +1.7 Å³, ends 0.78 Å off the site, and has 4 Zn at 2.42 to 2.66 Å and 3 Nb at 2.66 to 2.77 Å.", "No site between the atoms was calculated. Each cell was relaxed again after the P had been pushed 0.3 Å off its place, so that no symmetry could hold it. That lowered the cell's energy by 0.05 eV for the lone P on Nb3 and 0.21 eV for the lone P on Nb2, and the results above are for those forms. A lower form may still have been missed. Zero-point motion and the entropy of vibrations are left out."]}, "run_times": {"this_property": ["Choice of a supercell: 2 s on 16 vCPUs (AMD EPYC).", "r²SCAN single point, 17 runs: from 12 s (13 atoms, 864 k-points) to 4.8 min (52 atoms, 6×6×6 k-mesh) on 16 vCPUs (AMD EPYC), summing to 22 min.", "r²SCAN relaxation in a fixed cell, 17 runs (52 atoms, 25 k-points): from 15 s (4 steps) to 88 s (7 steps) on 16 vCPUs (AMD EPYC), summing to 12 min.", "Together these used 9.1 vCPU-hours.", "Its runs, timed or not, include those on the perfect crystal, but not any shared ones behind its elements' energies and its competing phases."]}}